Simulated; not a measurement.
{"step": "HCOOH* → CHOH* + O*", "face": "Rh(211)", "about": "Part of a network of reactions for the thermal atomic layer deposition of Rh on itself. The slab was cut from the crystal at rev-vdW-DF2's lattice (a = 3.811 Å), and is 8.4 Å thick, with its lowest 50% of atoms held. It has (111) terraces three atoms wide, between (100) steps. In rev-vdW-DF2's tests of this slab with Cl, CO and an adatom, a finer k-mesh than the energies' moved an energy of adsorption by up to 0.02 eV (1.3%), a wider cell (where the site was the same) by 0.006 eV (0.4%), and more held layers by 0.03 eV (1.7%), where the percentages are of those energies' mean size. The clean slab has no moment in rev-vdW-DF2, but r²SCAN+rVV10 has a magnetic state that is 2 meV an atom lower, which isn't used.", "method": "Plane-wave PAW DFT in our DFT code. rev-vdW-DF2 made the structures and vibrations, from starts that learned potentials proposed, and r²SCAN+rVV10, optB88-vdW and RPBE are single points on those structures. optB88-vdW is close kin to rev-vdW-DF2, so their agreement shows little, and RPBE has no dispersion, so it binds large fragments too weakly. A star marks what is adsorbed. Each fragment is alone in its cell on a clean face, where a film that grows is crowded and rough. Energies are electronic, with no zero-point energy unless they say so. The slab is Rh72, with its lowest 36 atoms held, in a cell of 1.07 nm² by 25 Å, with a dipole correction. Its k-mesh is 2×2 shifted for structures and 3×3 for energies, which are extrapolated from a Gaussian smearing of 0.2 eV. Each energy had a search for lower electronic states. rev-vdW-DF2's also tested for a magnet, and the other methods have spin only where it found one. Wavenumbers are with the slab held still, so by the reduced mass the stretch of a bond to one of its atoms is too low, by up to about half where that atom is much the lighter. Reactants and products are each at their lowest found, and apart, from runs that aren't among those timed here. Free molecules and solids were relaxed in rev-vdW-DF2 too, in cells and meshes of their own, and each method has one cutoff for them and the slab. Atoms count as bonded within 1.22 times the sum of their covalent radii plus 0.1 Å, and hollows of different stacking aren't told apart.", "search": "The learned potential PET-MAD began 18 scans and 40 guesses with the bonds half made, and refined the lowest, which it also tried at 24 other places. Another learned potential climbed from 32 copies of the lowest tops. DFT tried 3 of the lowest paths, and a lower one may exist. Moves between sites and conformers are taken to be faster than the step. One calculator jumped between all these structures, which is the likely cause of any warning on its trajectory's energy.", "known_errors": ["Against 15 barriers of small molecules on Ru, Rh, Ir and NiAl, derived from measurements (three are those of functionals that match molecular beams, one of them RPBE), the mean absolute error was 0.41 eV (46% of the mean size) in rev-vdW-DF2, 0.50 (55%) in r²SCAN+rVV10, 0.35 (39%) in optB88-vdW and 0.16 (18%) in RPBE. On average rev-vdW-DF2 put the 7 from the gas 0.56 eV (77%) too low, the 5 splittings on the surface 0.29 eV (31%) too low and the 3 recombinations 0.28 eV (22%) too high. In rev-vdW-DF2, 29 differences between them of over 0.2 eV (0.87 on average) were 58% off, and 86% had the right sign. So rev-vdW-DF2 missed our pass mark (0.2 eV and 25%, with differences under 50% off and 85% right in sign). RPBE met it. Trends between faces are barely tested. No measured case had a halogen, a precursor or a large ligand, or was on Mo or a silicide.", "A random 162 steps were searched again on PET-MAD alone, about three times as hard and from another seed. In rev-vdW-DF2 its top was over 0.1 eV lower (about 14% of a typical barrier) in 24, and that much higher in 11. Only 10 of the lower ones were converged saddles that lead to the products, and those were at most 0.5 eV lower.", "As a test of the program alone, VASP made r²SCAN+rVV10 single points on the same structures for 1099 steps of smaller fragments without spin. Its barriers differed from our DFT code's by a mean 0.004 eV (0.6% of their mean size), and by at most 0.03."], "outcome": "The top is a saddle that was converged on DFT's forces, with a negative curvature along its mode. DFT relaxations from its two sides gave the structures before and after it. Those could stop at 0.05 eV/Å, so either may be a shelf and no true minimum.", "top_above_the_reactants_eV": {"rev-vdW-DF2": 0.9, "r²SCAN+rVV10": 0.94, "optB88-vdW": 0.9, "RPBE": 1.15, "range": "0.25 eV, 26% of their mean size (0.04 eV without RPBE)"}, "top_above_the_free_molecule_eV": {"rev-vdW-DF2": -0.1, "r²SCAN+rVV10": -0.26, "optB88-vdW": -0.12, "RPBE": 0.77, "range": "1.03 eV, 330% of their mean size (0.16 eV without RPBE)", "signs": "differ, but only by RPBE's"}, "reaction_energy_eV": {"rev-vdW-DF2": -0.13, "r²SCAN+rVV10": -0.15, "optB88-vdW": -0.1, "RPBE": 0.02, "range": "0.17 eV, of values near zero (0.05 eV without RPBE)", "signs": "too near zero to tell"}, "rates": {"about": "By transition-state theory, at kT/h over the highest in free energy of the top and the two sides, with no tunnelling, diffusion or count of equivalent paths. Where two fragments meet, a constant is per site, and is to be multiplied by both coverages. The adsorbate's atoms vibrate harmonically on a rigid slab, with imaginary modes and those under 50 cm⁻¹ raised to that, which understates the entropy of what is loosely bound.", "°C": [200, 300, 400], "forward": {"rev-vdW-DF2_zero_point_change_to_the_top_eV": -0.05, "rev-vdW-DF2_prefactor_over_the_top_at_300_°C_per_s": "3.9e+11", "log10_rate_constant_per_s": {"rev-vdW-DF2": [2.5, 4.1, 5.2], "r²SCAN+rVV10": [2.1, 3.8, 4.9], "optB88-vdW": [2.4, 4.0, 5.2], "RPBE": [-0.2, 1.9, 3.4], "range": [2.7, 2.2, 1.8], "range_without_RPBE": [0.4, 0.3, 0.3]}}, "backward": {"rev-vdW-DF2_zero_point_change_to_the_top_eV": 0.02, "rev-vdW-DF2_prefactor_over_the_top_at_300_°C_per_s": "3.0e+12", "log10_rate_constant_per_s": {"rev-vdW-DF2": [1.4, 3.3, 4.7], "r²SCAN+rVV10": [0.7, 2.8, 4.2], "optB88-vdW": [1.6, 3.5, 4.8], "RPBE": [0.2, 2.4, 3.9], "range": [1.4, 1.1, 0.9], "range_without_RPBE": [0.9, 0.7, 0.6]}}, "from_the_gas": {"about": "Of an ideal gas that is trapped at every collision, and then either leaves or takes this step, on 15 sites a nm².", "collisions_per_site_and_s_at_10_Pa": [12000.0, 11000.0, 10000.0], "log10_chance_per_collision": {"rev-vdW-DF2": [-3.6, -3.7, -3.7], "r²SCAN+rVV10": [-1.9, -2.3, -2.5], "optB88-vdW": [-3.3, -3.4, -3.5], "RPBE": [-12.8, -11.3, -10.2], "range": [10.9, 9.0, 7.7], "range_without_RPBE": [1.7, 1.4, 1.2]}}}, "in_rev-vdW-DF2": {"apart": {"HCOOH*": "O to 1 Rh", "CHOH*": "C to 2 Rh", "O*": "O to 2 Rh"}, "along_the_path": {"before": {"eV_against_the_top_on_the_structures_mesh": -0.63, "parting_O1–C2_Å": 1.37, "bonded": "O to 2 Rh; C to 1 Rh"}, "top": {"eV_against_the_top_on_the_structures_mesh": 0.0, "parting_O1–C2_Å": 2.02, "bonded": "O to 2 Rh; C to 1 Rh"}, "after": {"eV_against_the_top_on_the_structures_mesh": -0.48, "parting_O1–C2_Å": 3.09, "bonded": "O to 2 Rh; C to 1 Rh"}}, "at_the_top": {"bonds_to_the_slab_Å": {"O1–Rh(s)": [1.96, 1.97], "C2–Rh(s)": [1.96]}, "own_bonds_Å": {"C2–H3": 1.1, "C2–O4": 1.32, "O4–H5": 0.99}, "bader_charge_e": -0.52, "bader_charges_e": {"O1": -0.74, "C2": 0.65, "H3": 0.09, "O4": -1.08, "H5": 0.55}, "work_function_eV": {"clean": 5.15, "with_it": 5.28}, "d_band_centre_of_the_bonded_atoms_when_clean_eV": -1.68, "largest_move_of_a_slab_atom_Å": 0.14, "wavenumbers_cm-1": "329i 93 130 247 291 377 481 524 582 933 1148 1243 1345 3014 3260", "structure_Å": "O1 0.00 0.00 1.46; C2 -1.29 -1.55 1.36; H3 -2.03 -0.98 1.94; O4 -0.79 -2.52 2.09; H5 -0.21 -3.10 1.53; Rh(s) 1.26 -0.59 0.08; Rh(s) -0.82 1.12 0.07; Rh(s) -1.21 -1.48 -0.60"}}, "notes": ["No barrier was sought between the gas and its adsorbed state."], "run_times": ["a search for a fragment's poses with the learned potential PET-MAD (77 atoms): 394 s on 16 vCPUs (AMD EPYC).", "a search for a step's saddles with the learned potential PET-MAD (77 atoms): 385 s on 16 vCPUs (AMD EPYC).", "rev-vdW-DF2 search for a saddle and its ends in our DFT code, with the learned potential PET-MAD choosing the steps, 2 runs (77 atoms): 367 to 1,698 s each on 16 vCPUs (AMD EPYC, Intel Xeon).", "rev-vdW-DF2 relaxation of a slab in our DFT code (72 atoms): 34 s on 16 vCPUs (AMD EPYC).", "rev-vdW-DF2 single point on a slab in our DFT code, with a search for lower electronic states, 3 runs (72 to 77 atoms): 25 to 380 s each on 16 vCPUs (AMD EPYC).", "r²SCAN+rVV10 single point on a slab in our DFT code, with a search for lower electronic states, 2 runs (72 to 77 atoms): 122 to 565 s each on 16 vCPUs (AMD EPYC, Intel Xeon).", "optB88-vdW single point on a slab in our DFT code, with a search for lower electronic states, 2 runs (72 to 77 atoms): 38 to 62 s each on 16 vCPUs (AMD EPYC).", "RPBE single point on a slab in our DFT code, with a search for lower electronic states, 2 runs (72 to 77 atoms): 29 to 40 s each on 16 vCPUs (AMD EPYC).", "searches for saddles and their ends with a learned potential, and not DFT (77 atoms): 28 s on one shared H100.", "rev-vdW-DF2 force constants of an adsorbate by finite differences in our DFT code (77 atoms): 880 s on 16 vCPUs (Intel Xeon)."]}